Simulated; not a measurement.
{"material": "amorphous SiO₂/largely crystalline HfO₂ with an oxide layer of 75% Sr and 25% Pr", "family": "dipole layers between amorphous silica and largely crystalline hafnia", "design": {"dopant": "Sr", "codopant": "Pr", "share": 25}, "added_cations_1e14_per_cm2": {"Pr": 1.81, "Sr": 5.44}, "method": "Learned potentials made this structure. NEP89 quenched the two films, and PET-MAD relaxed them, and then, with every mass set to 25 u, melted the middle of the stack at 5000 K, held it at 3200 K for 4.5 ps, cooled it to 1400 K in 9 ps and then to 100 K, and relaxed it. r²SCAN in our DFT code at 500 eV (PAW, Γ point, dipole correction) then relaxed it for up to 12 steps, towards 0.12 eV/Å. Atoms tagged 0 stayed where the potentials put them, and those tagged 2 moved as one body. The undoped stacks' and crystalline oxides' values were calculated beforehand in our DFT code, with the same PAW files. A threshold shift is the vacuum step of a blank, which is the same stack with a layer of HfO₂, less this stack's. The learned potential is poor for open 4f shells, so it melted La in place of Pr, and only the DFT relaxation tells the two apart. There Pr is trivalent, with its 4f electrons held in the core, so their levels are left out of the gap.", "check_against_measurements": "This method missed its check: for six elements, differences between mean shifts were 0.32 V off, where 0.25 was allowed and predicting no change gives 0.44. That supports a large change's direction, and not its size. The other quantities are unchecked. No measured shift was compared for Pr. Measured with Sr alone, in other stacks: the most negative of five caps of unknown dose (Kirsch et al., Applied Physics Letters, 2008), whose shifts were 0.25 to 0.6 V in size (Sivasubramani et al., VLSI Symposium 2007).", "limits": "There is no silicon channel, gate metal or fixed charge, and the layer was put at the interface by hand. The potentials have no explicit long-range electrostatics. PET-MAD's energies favour large dipoles more than r²SCAN's do, so it probably exaggerates differences between layers. The slab's free faces can set its gap. The melt's height is fixed by an assumed volume for each oxide, which the added thickness mostly repeats.", "note": "This is one small glass. Its step scatters from glass to glass by 0.6 to 1.2 V, depending on the layer, so only the mean of many is a prediction. A state's shares are as our DFT code divides it among the atoms, and another division would give other shares.", "caution": "Some of these results are doubtful; see the notes after them.", "zero_of_the_shifts": "The blank only adds HfO₂ to HfO₂, which should shift nothing, yet its vacuum step lies 0.26 ± 0.05 V from that of the stack with no layer, for an unknown cause. So the zero of these shifts is unsure by about that much, and those from the blank were mostly more negative than the measured ones.", "threshold_shift_of_all_cells_V": {"mean": -0.888, "standard_error": 0.077, "cells": 127, "mean_from_the_stack_with_no_layer": -0.621}, "r2SCAN": {"vacuum_step_hafnia_less_silica_eV": -0.627, "slab_gap_eV": 4.147, "highest_filled_state_shares": {"O": 0.95, "Si": 0.0, "Hf": 0.04, "Sr": 0.01, "Pr": 0.0}, "lowest_empty_state_shares": {"O": 0.43, "Si": 0.01, "Hf": 0.52, "Sr": 0.03, "Pr": 0.01}, "threshold_shift_V": -0.169, "largest_force_left_eV_per_angstrom": 0.359, "dopants": {"Pr": {"effective_coordination_number": 5.42, "oxygen_bond_angstrom": 2.421, "share_of_its_oxygens_on_Si": 0.36, "share_of_its_oxygens_on_Hf": 0.64}, "Sr": {"effective_coordination_number": 5.25, "oxygen_bond_angstrom": 2.516, "share_of_its_oxygens_on_Si": 0.38, "share_of_its_oxygens_on_Hf": 0.69}}, "Si_O_Si_bridges": 44, "oxygens_on_one_Si": 8, "O_O_bonds": 0}, "structure_from_the_learned_potentials": {"cell_angstrom": [10.5, 10.5, 29.0], "elements": "O Si O O Si O O O Si O O O Si Si O O Si O O Si Si Si O O O O O O O Si Si O O Si O Si Si O Si O O O O O O O Si O O Si O Si O Si O Si O O O Si O O O Si O O Si Si O O O O O O Hf O O Hf O Hf O Hf O O Hf O O O O O O Hf O O Hf Hf O O Hf O Hf O O O O O O Hf Hf Hf O Hf O Hf Hf O Hf O O O O Hf O O O Hf Hf O O Hf O O O Hf O O Hf O O O Hf O O O O Sr Sr O O Sr O O O O O Pr Sr Sr Pr Sr O", "tags": "11101001111001111000000001101101110011010000100011111010011010010000101122212222121121212211212111112211211111222112112211221221122212111222122111111111111111111", "positions_angstrom": [[0.791, 9.154, 11.916], [1.236, 7.62, 11.577], [5.962, 6.172, 9.109], [5.727, 4.44, 7.304], [4.033, 8.29, 11.541], [9.86, 3.636, 5.905], [4.069, 10.345, 7.643], [7.565, 7.907, 10.545], [10.366, 10.436, 11.308], [7.038, 4.042, 9.804], [5.448, 8.02, 12.27], [3.89, 1.062, 5.301], [5.192, 7.603, 6.089], [6.218, 1.188, 10.772], [1.078, 4.792, 10.095], [3.261, 5.731, 9.197], [1.594, 6.002, 9.235], [2.062, 2.992, 5.653], [9.553, 6.292, 6.063], [6.739, 4.906, 8.462], [4.602, 10.347, 6.098], [10.162, 10.208, 6.531], [0.714, 2.523, 7.841], [4.682, 3.587, 5.217], [3.867, 2.398, 7.559], [7.705, 8.988, 13.144], [2.479, 1.723, 12.327], [0.279, 1.008, 5.733], [9.077, 2.502, 9.296], [8.476, 8.65, 9.394], [3.622, 2.554, 5.94], [1.332, 7.445, 9.99], [4.962, 1.649, 11.721], [6.888, 8.727, 11.824], [6.201, 0.14, 6.266], [4.479, 6.776, 8.932], [8.916, 4.325, 15.282], [0.494, 1.069, 10.28], [4.22, 1.172, 8.585], [3.227, 1.165, 9.858], [7.399, 4.626, 5.329], [4.439, 8.884, 5.391], [8.222, 4.952, 7.776], [5.248, 6.187, 5.294], [5.724, 1.366, 9.231], [1.017, 6.368, 7.77], [5.783, 4.693, 5.712], [9.318, 7.638, 8.398], [9.264, 5.243, 13.908], [10.184, 4.993, 12.585], [3.593, 9.829, 11.755], [3.505, 0.901, 11.461], [9.899, 0.64, 12.669], [8.778, 4.847, 6.229], [6.493, 10.162, 11.119], [7.301, 9.563, 6.768], [8.658, 9.953, 5.99], [1.015, 4.214, 13.069], [0.145, 6.586, 12.228], [10.303, 7.266, 7.154], [7.484, 2.086, 11.302], [10.142, 0.188, 8.085], [4.367, 7.405, 7.459], [8.301, 3.28, 10.483], [7.586, 9.566, 8.371], [0.325, 8.695, 6.5], [10.347, 1.604, 8.852], [0.586, 2.57, 6.225], [9.194, 4.162, 11.512], [6.732, 8.081, 6.366], [9.325, 9.635, 10.361], [4.269, 7.998, 9.974], [8.749, 9.339, 21.769], [5.25, 6.616, 21.968], [1.75, 8.09, 23.354], [3.413, 7.485, 16.633], [3.492, 1.694, 23.778], [10.496, 0.254, 22.248], [5.243, 4.087, 21.772], [10.496, 5.503, 22.255], [1.192, 8.325, 17.912], [5.252, 8.089, 23.358], [8.148, 3.018, 17.815], [0.089, 5.432, 20.126], [6.998, 0.252, 22.255], [3.562, 5.236, 20.124], [6.995, 1.692, 23.783], [5.197, 0.141, 18.018], [10.5, 9.385, 23.721], [1.748, 6.616, 21.966], [6.536, 2.318, 19.687], [8.334, 3.271, 19.758], [1.746, 1.366, 21.962], [7.032, 0.464, 15.809], [8.744, 2.839, 23.359], [1.639, 4.059, 19.617], [3.481, 0.076, 20.202], [3.291, 2.822, 19.038], [6.866, 1.333, 17.536], [2.027, 0.183, 17.936], [1.744, 2.838, 23.355], [7.003, 9.386, 23.731], [5.567, 7.785, 18.507], [3.483, 10.431, 15.739], [3.499, 6.946, 23.778], [1.801, 5.522, 18.092], [0.153, 8.138, 20.152], [5.098, 9.417, 19.64], [1.979, 9.126, 16.225], [5.056, 3.757, 19.581], [10.496, 1.691, 23.779], [3.497, 5.503, 22.253], [8.748, 6.616, 21.967], [3.491, 1.439, 17.195], [0.079, 6.866, 18.706], [8.746, 1.369, 21.966], [1.738, 9.508, 19.634], [6.13, 6.371, 15.862], [3.502, 9.388, 23.729], [0.001, 6.944, 23.782], [1.269, 7.604, 15.056], [8.885, 9.445, 19.62], [5.255, 9.337, 21.773], [5.248, 1.365, 21.969], [7.083, 4.878, 19.982], [8.75, 8.09, 23.356], [6.997, 5.501, 22.256], [10.485, 2.974, 19.409], [5.239, 2.602, 16.917], [3.497, 0.252, 22.252], [6.987, 4.134, 23.732], [1.754, 9.337, 21.768], [8.832, 7.809, 18.388], [5.244, 2.84, 23.357], [6.984, 10.022, 20.178], [0.012, 0.141, 20.1], [3.821, 6.68, 18.4], [8.738, 4.089, 21.774], [7.001, 6.942, 23.783], [1.744, 4.087, 21.772], [5.477, 4.554, 15.861], [10.489, 4.134, 23.729], [3.492, 4.137, 23.73], [3.31, 8.117, 19.673], [2.786, 7.374, 12.124], [9.786, 8.54, 14.14], [2.793, 4.024, 11.47], [0.518, 10.301, 15.431], [5.044, 5.003, 17.949], [7.36, 6.104, 17.853], [7.318, 3.894, 15.138], [8.518, 0.284, 18.196], [9.7, 2.874, 15.106], [9.475, 5.268, 16.489], [3.842, 4.672, 14.82], [1.148, 1.743, 14.236], [10.396, 1.58, 17.421], [5.548, 8.822, 15.958], [1.851, 5.495, 15.547], [7.861, 1.478, 13.891], [2.111, 2.528, 16.264]]}, "structure_after_r2SCAN": {"cell_angstrom": [10.5, 10.5, 29.0], "elements": "O Si O O Si O O O Si O O O Si Si O O Si O O Si Si Si O O O O O O O Si Si O O Si O Si Si O Si O O O O O O O Si O O Si O Si O Si O Si O O O Si O O O Si O O Si Si O O O O O O Hf O O Hf O Hf O Hf O O Hf O O O O O O Hf O O Hf Hf O O Hf O Hf O O O O O O Hf Hf Hf O Hf O Hf Hf O Hf O O O O Hf O O O Hf Hf O O Hf O O O Hf O O Hf O O O Hf O O O O Sr Sr O O Sr O O O O O Pr Sr Sr Pr Sr O", "tags": "11101001111001111000000001101101110011010000100011111010011010010000101122212222121121212211212111112211211111222112112211221221122212111222122111111111111111111", "positions_angstrom": [[0.834, 9.226, 11.819], [1.159, 7.651, 11.573], [5.972, 6.182, 9.099], [5.727, 4.44, 7.304], [3.968, 8.296, 11.537], [9.86, 3.636, 5.905], [4.069, 10.345, 7.643], [7.512, 7.9, 10.518], [10.363, 10.423, 11.218], [6.986, 3.996, 9.767], [5.39, 8.011, 12.28], [3.89, 1.062, 5.301], [5.192, 7.603, 6.089], [6.191, 1.171, 10.77], [1.143, 4.774, 10.132], [3.273, 5.727, 9.168], [1.603, 5.987, 9.245], [2.062, 2.992, 5.653], [9.553, 6.292, 6.063], [6.739, 4.906, 8.462], [4.602, 10.347, 6.098], [10.162, 10.208, 6.531], [0.714, 2.523, 7.841], [4.682, 3.587, 5.217], [3.867, 2.398, 7.559], [7.68, 8.87, 13.148], [2.454, 1.756, 12.288], [0.279, 1.008, 5.733], [9.041, 2.459, 9.259], [8.457, 8.63, 9.383], [3.622, 2.554, 5.94], [1.359, 7.436, 9.989], [4.933, 1.664, 11.689], [6.858, 8.682, 11.816], [6.201, 0.14, 6.266], [4.479, 6.776, 8.932], [8.656, 4.19, 15.042], [0.545, 1.045, 10.213], [4.22, 1.172, 8.585], [3.219, 1.141, 9.836], [7.399, 4.626, 5.329], [4.439, 8.884, 5.391], [8.222, 4.952, 7.776], [5.248, 6.187, 5.294], [5.728, 1.316, 9.219], [1.017, 6.368, 7.77], [5.783, 4.693, 5.712], [9.318, 7.638, 8.398], [9.1, 5.219, 13.758], [10.093, 5.02, 12.45], [3.592, 9.848, 11.756], [3.475, 0.918, 11.437], [9.816, 0.762, 12.445], [8.778, 4.847, 6.229], [6.497, 10.171, 11.213], [7.301, 9.563, 6.768], [8.658, 9.953, 5.99], [0.901, 4.254, 13.018], [0.017, 6.587, 12.066], [10.303, 7.266, 7.154], [7.451, 2.075, 11.268], [10.142, 0.188, 8.085], [4.367, 7.405, 7.459], [8.259, 3.243, 10.432], [7.586, 9.566, 8.371], [0.325, 8.695, 6.5], [10.347, 1.604, 8.852], [0.586, 2.57, 6.225], [9.154, 4.182, 11.38], [6.732, 8.081, 6.366], [9.302, 9.612, 10.325], [4.264, 7.988, 9.986], [8.252, 9.069, 21.205], [4.753, 6.347, 21.404], [1.253, 7.821, 22.79], [3.035, 7.237, 16.048], [2.994, 1.425, 23.214], [9.999, -0.016, 21.684], [4.746, 3.817, 21.207], [9.999, 5.233, 21.69], [0.883, 7.975, 17.418], [4.755, 7.82, 22.794], [7.749, 2.708, 17.307], [-0.424, 5.181, 19.523], [6.5, -0.017, 21.691], [3.104, 4.985, 19.548], [6.498, 1.422, 23.219], [4.658, -0.086, 17.488], [10.003, 9.116, 23.157], [1.25, 6.346, 21.402], [6.125, 2.082, 19.217], [7.896, 3.064, 19.234], [1.249, 1.097, 21.398], [6.376, 0.303, 15.366], [8.247, 2.569, 22.795], [1.175, 3.806, 19.088], [2.972, -0.168, 19.646], [2.818, 2.552, 18.608], [6.397, 1.066, 17.145], [1.575, -0.077, 17.448], [1.247, 2.568, 22.791], [6.506, 9.116, 23.167], [5.052, 7.602, 17.965], [2.84, 10.397, 15.165], [3.002, 6.676, 23.214], [1.374, 5.278, 17.552], [-0.424, 7.843, 19.508], [4.594, 9.19, 19.116], [1.464, 8.949, 15.728], [4.616, 3.518, 18.946], [9.999, 1.422, 23.215], [3.0, 5.233, 21.689], [8.252, 6.347, 21.403], [3.044, 1.256, 16.839], [-0.391, 6.532, 18.025], [8.249, 1.1, 21.401], [1.243, 9.202, 19.107], [5.916, 6.224, 15.341], [3.005, 9.119, 23.165], [-0.496, 6.674, 23.218], [0.728, 7.351, 14.712], [8.432, 9.167, 19.032], [4.758, 9.067, 21.209], [4.75, 1.096, 21.405], [6.576, 4.646, 19.442], [8.254, 7.82, 22.791], [6.5, 5.232, 21.692], [10.039, 2.707, 18.964], [4.826, 2.503, 16.716], [3.0, -0.017, 21.688], [6.49, 3.865, 23.168], [1.256, 9.068, 21.204], [8.466, 7.691, 17.547], [4.747, 2.571, 22.793], [6.506, 9.774, 19.569], [-0.481, -0.132, 19.522], [3.284, 6.484, 17.895], [8.241, 3.819, 21.21], [6.504, 6.673, 23.219], [1.247, 3.818, 21.208], [5.231, 4.415, 15.37], [9.992, 3.865, 23.164], [2.996, 3.868, 23.165], [2.857, 7.866, 19.232], [2.725, 7.394, 12.15], [8.935, 7.695, 14.726], [2.894, 4.116, 11.679], [-0.067, 10.072, 15.14], [4.576, 4.901, 17.37], [6.806, 6.064, 17.539], [7.083, 3.755, 14.777], [8.072, -0.022, 17.59], [9.515, 2.807, 14.885], [9.037, 5.216, 16.303], [3.708, 4.507, 14.163], [0.962, 1.48, 14.024], [9.958, 1.317, 17.032], [5.034, 8.655, 15.361], [1.691, 5.289, 15.124], [7.817, 1.113, 13.706], [1.77, 2.5, 15.968]]}, "notes_on_the_results": {"known_limit": "Where our DFT code holds a lanthanide's 4f shell in the core, it uses pslibrary's PAW files with an added f projector. That projector was set by agreement with VASP, so a repeat in VASP isn't wholly independent. "}, "run_times": ["melt and quench of 2 cells with the learned potential PET-MAD, 64 runs (161 atoms): 2,069 to 5,123 s each on 4 vCPUs (AMD EPYC, Intel Xeon).", "r²SCAN relaxation in our DFT code, 127 runs (161 atoms): 134 to 1,292 s each on 16 vCPUs (AMD EPYC, Intel Xeon).", "HSE06 single point in our DFT code, 4 runs (161 atoms): 418 to 782 s each on 16 vCPUs (AMD EPYC, Intel Xeon)."]}